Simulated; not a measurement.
{"formula": "TiCuBi", "space_group": "Pmma", "property": "relaxed structure and formation energy", "method": {"name": "r²SCAN+rVV10", "program": "dft", "known_error": "On layered crystals in our tests, it missed measured formation enthalpies by 0.08 eV per atom and volumes by 1.9% on average. Its competing phases and elements may have used any of our builds. Put on one zero, their energies agreed within 0.13 meV per atom in nine of ten, but about one magnetic run in fifty ended in another state."}, "notes": ["A learned potential took the relaxation's first steps, and DFT finished it. No distortion of lower symmetry was looked for, except any that an order of spins or orbitals brings, so the crystal may be unstable against one.", "The values with spin–orbit coupling rest on a further run, with no atom moved and the spins started along c. All the others leave it out. In our tests on four compounds of Pb, formation energies lay 0.12 eV per atom below measured enthalpies on average without the coupling, and 0.03 below with it.", "The hull is built from a list of measured and predicted phases of these elements, in the same method. Most of those were relaxed by a learned potential and then loosely by DFT, which in a few left the potential's cell as it was.", "In our tests the cohesive energies of 22 transition metals missed by 0.4 eV per atom on average, and a compound carries its elements' errors in proportion.", "Without spin–orbit coupling, which lowers free atoms of Tl, Pb, Bi and Po, the cohesive energy is too high.", "The states at the Fermi level are averaged over about 0.1 eV.", "Our list of phases has no other structure of this formula, so none was compared.", "r²SCAN+rVV10 can give a metal moments that are too large, or that the real one lacks, and can choose the wrong order."], "caution": "Some of these results are doubtful; see the notes after them.", "values": {"formation_energy_eV_per_atom": -0.097, "energy_above_hull_meV_per_atom": 83, "cohesive_energy_eV_per_atom": 3.96, "band_gap_eV": 0.0, "states_at_fermi_level_per_eV_per_atom": 0.53, "unenhanced_sommerfeld_coefficient_mJ_per_K2_per_mol_of_atoms": 1.25, "density_g_per_cm3": 8.57, "volume_Å3_per_atom": 20.7, "magnetic_order": "ferromagnetic", "kind_of_order_is_decided_in_this_method": false, "net_moment_μB_per_formula_unit": 0.73, "formation_energy_with_spin_orbit_eV_per_atom": -0.076, "band_gap_with_spin_orbit_eV": 0.0, "states_at_fermi_level_with_spin_orbit_per_eV_per_atom": 0.53, "dimensions_of_bonding": 2, "is_polar": false, "nearest_neighbours_Å": {"Cu–Cu": 2.39, "Ti–Cu": 2.63, "Cu–Bi": 2.67}, "neighbours": {"Ti": "6 Cu (2 at 2.63 and 4 at 2.69 Å), 2 Ti at 3.09 Å and 4 Bi at 3.13 Å", "Cu": "4 Cu (2 at 2.39 and 2 at 3.09 Å), 6 Ti (2 at 2.63 and 4 at 2.69 Å) and 1 Bi at 2.67 Å", "Bi": "1 Cu at 2.67 Å, 2 Bi at 3.09 Å and 4 Ti at 3.13 Å"}, "lowest_mixture_of_other_formulas": [{"formula": "Ti8Bi9", "space_group": "P4/nmm", "share_of_atoms": 0.63, "formation_energy_eV_per_atom": -0.258, "structure_is_from": "the Materials Project"}, {"formula": "TiCu4", "space_group": "Pnma", "share_of_atoms": 0.185, "formation_energy_eV_per_atom": -0.093, "structure_is_from": "the Materials Project"}, {"formula": "Cu", "share_of_atoms": 0.185}], "energy_above_that_mixture_meV_per_atom": 83}, "structure": {"cell": {"a": 4.051, "b": 3.087, "c": 9.932}, "sites": [["Ti", "2e", 0.25, 0, 0.1502], ["Cu", "2f", 0.25, 0.5, 0.936], ["Bi", "2f", 0.25, 0.5, 0.6669]], "relaxed_in": "r²SCAN+rVV10", "before_relaxation": {"source": "a calculated one from the Alexandria database", "space_group": "Pmma", "cell": {"a": 4.056, "b": 3.148, "c": 10.113}, "sites": [["Ti", "2e", 0.25, 0, 0.1489], ["Cu", "2f", 0.25, 0.5, 0.9357], ["Bi", "2f", 0.25, 0.5, 0.6679]]}}, "notes_on_the_results": {"notes": ["The strongest bonds, judged by their lengths, form layers, and the shortest contact between those is Bi–Bi at 3.89 Å.", "The formation energy is relative to ω-Ti (lower in r²SCAN+rVV10 than its usual form), fcc Cu and rhombohedral Bi.", "The magnetic order is undecided, since the lowest states are too close to rank with confidence."]}, "run_times": {"relaxation_and_ground_state": ["The learned potential PET-MAD, first guess at the structure, which DFT may not use (6 atoms): 13 s on 4 vCPUs (AMD EPYC).", "r²SCAN+rVV10 single point, 7 runs (6 atoms): from 8 s (252 k-points, light settings) to 17 s (252 k-points, spin-polarised, light settings) on 4 vCPUs (AMD EPYC), summing to 88 s.", "r²SCAN+rVV10 single point, 5 runs (spin-polarised, light settings): from 8 s (12 atoms, 126 k-points) to 22 s (24 atoms, 72 k-points) on 16 vCPUs, summing to 72 s.", "r²SCAN+rVV10 relaxation, 6 runs (spin-polarised): from 17 s (6 atoms, 288 k-points, 8 steps) to 1.9 min (24 atoms, 192 k-points, 5 steps) on 16 vCPUs, summing to 4.6 min.", "r²SCAN+rVV10 single point, 5 runs (12 atoms, spin-polarised, light settings): from 27 s (144 k-points) to 35 s (140 k-points) on 16 vCPUs (AMD EPYC), summing to 2.7 min.", "r²SCAN+rVV10 single point with band energies (6 atoms, 768 k-points, bands at 318 k-points, spin-polarised): 16 s on 16 vCPUs (AMD EPYC).", "r²SCAN+rVV10 single point with density of states (6 atoms, 192 k-points, 1,536-point k-mesh for the density of states, spin-polarised): 10 s on 16 vCPUs (AMD EPYC).", "r²SCAN+rVV10+SOC single point with density of states (6 atoms, 192 k-points, 1,536-point k-mesh for the density of states): 32 s on 16 vCPUs (AMD EPYC).", "Together these used 2.6 vCPU-hours."]}}